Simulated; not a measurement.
{"material": "amorphous SiO₂/largely crystalline HfO₂ with an oxide layer of 50% In and 50% Zr", "family": "dipole layers between amorphous silica and largely crystalline hafnia", "design": {"dopant": "Zr", "codopant": "In", "share": 50}, "added_cations_1e14_per_cm2": {"In": 3.63, "Zr": 3.63}, "method": "Learned potentials made this structure. NEP89 quenched the two films, and PET-MAD relaxed them, and then, with every mass set to 25 u, melted the middle of the stack at 5000 K, held it at 3200 K for 4.5 ps, cooled it to 1400 K in 9 ps and then to 100 K, and relaxed it. r²SCAN at 500 eV (PAW, Γ point, dipole correction) then relaxed it for up to 12 steps, towards 0.12 eV/Å. Atoms tagged 0 stayed where the potentials put them, and those tagged 2 moved as one body. The undoped stacks' and crystalline oxides' values were calculated beforehand in the DFT code, with the same PAW files. A threshold shift is the vacuum step of a blank, which is the same stack with a layer of HfO₂, less this stack's.", "check_against_measurements": "This method missed its check: for six elements, differences between mean shifts were 0.32 V off, where 0.25 was allowed and predicting no change gives 0.44. That supports a large change's direction, and not its size. The other quantities are unchecked. No measured shift was compared for In. No measured shift was compared for Zr.", "limits": "There is no silicon channel, gate metal or fixed charge, and the layer was put at the interface by hand. The potentials have no explicit long-range electrostatics. PET-MAD's energies favour large dipoles more than r²SCAN's do, so it probably exaggerates differences between layers. The slab's free faces can set its gap. The melt's height is fixed by an assumed volume for each oxide, which the added thickness mostly repeats.", "note": "This is one small glass. Its step scatters from glass to glass by 0.6 to 1.2 V, depending on the layer, so only the mean of many is a prediction. A state's shares are as the DFT code divides it among the atoms, and another division would give other shares.", "zero_of_the_shifts": "The blank only adds HfO₂ to HfO₂, which should shift nothing, yet its vacuum step lies 0.26 ± 0.05 V from that of the stack with no layer, for an unknown cause. So the zero of these shifts is unsure by about that much, and those from the blank were mostly more negative than the measured ones. This layer's mean shift is negative from the blank and positive from the stack with no layer, so the calculation doesn't show which way it moves a threshold.", "threshold_shift_of_all_cells_V": {"mean": -0.121, "standard_error": 0.066, "cells": 128, "mean_from_the_stack_with_no_layer": 0.144}, "r2SCAN": {"vacuum_step_hafnia_less_silica_eV": -1.12, "slab_gap_eV": 2.906, "highest_filled_state_shares": {"Si": 0.0, "O": 0.96, "Hf": 0.04, "In": 0.0, "Zr": 0.0}, "lowest_empty_state_shares": {"Si": 0.01, "O": 0.48, "Hf": 0.05, "In": 0.42, "Zr": 0.04}, "threshold_shift_V": -0.42, "largest_force_left_eV_per_angstrom": 0.094, "dopants": {"In": {"effective_coordination_number": 4.76, "oxygen_bond_angstrom": 2.149, "share_of_its_oxygens_on_Si": 0.47, "share_of_its_oxygens_on_Hf": 0.53}, "Zr": {"effective_coordination_number": 5.17, "oxygen_bond_angstrom": 2.081, "share_of_its_oxygens_on_Si": 0.4, "share_of_its_oxygens_on_Hf": 0.8}}, "Si_O_Si_bridges": 38, "oxygens_on_one_Si": 20, "O_O_bonds": 0}, "structure_from_the_learned_potentials": {"cell_angstrom": [10.5, 10.5, 30.0], "elements": "Si O Si O O O O Si Si Si O Si Si O O O O O Si O O O Si Si O O Si O O Si Si O Si O O O O O Si O O Si O O O O O Si Si O O O O Si Si O O O O O O Si Si O O O O Si O Si O O O Hf Hf O Hf Hf O Hf Hf O O O O O O O O O Hf Hf Hf O O O O O O O Hf Hf Hf Hf O O O O Hf O O O Hf O O Hf O O O O O Hf O O O O O Hf O O O O Hf O Hf Hf Hf Hf O O O O O Hf O O In O O In O In Zr O O Zr Zr In O O O Zr O O O O", "tags": "1111100100001101100111010101011000010011100001010010110000011100101110112221112112112111112221111212111212121111121222121121221211121111121112211111111111111111111111", "positions_angstrom": [[7.274, 5.731, 10.18], [8.819, 4.992, 13.849], [1.702, 4.257, 10.873], [5.214, 0.634, 15.329], [4.4, 7.171, 9.635], [4.228, 0.771, 6.392], [3.615, 0.023, 8.746], [10.281, 6.333, 10.604], [8.544, 1.323, 6.508], [1.654, 8.799, 7.012], [7.317, 7.693, 6.489], [6.32, 3.353, 6.544], [3.932, 5.897, 17.35], [7.266, 0.599, 10.083], [10.498, 6.438, 8.933], [1.188, 8.793, 18.356], [8.656, 6.137, 10.916], [3.289, 8.769, 6.843], [4.272, 9.977, 7.361], [5.389, 9.452, 10.532], [0.774, 10.009, 12.715], [9.21, 7.417, 14.407], [1.027, 1.058, 6.223], [5.867, 3.173, 9.593], [3.034, 5.487, 8.409], [5.326, 1.931, 10.537], [7.544, 6.204, 7.132], [0.327, 7.509, 11.5], [8.376, 9.32, 8.372], [7.115, 9.664, 13.329], [5.951, 0.44, 10.952], [3.107, 3.1, 7.518], [0.102, 6.146, 7.353], [7.594, 2.522, 5.959], [7.888, 10.376, 6.092], [2.332, 3.065, 11.68], [9.104, 5.886, 6.825], [1.35, 9.315, 8.554], [3.76, 0.347, 14.736], [9.697, 0.045, 10.392], [0.278, 4.9, 11.285], [2.081, 4.222, 8.053], [1.308, 1.248, 7.829], [0.946, 4.78, 7.046], [2.177, 1.953, 5.445], [10.446, 1.819, 12.362], [8.712, 1.345, 8.152], [5.075, 7.913, 10.897], [7.343, 9.203, 7.092], [6.665, 4.953, 6.551], [2.516, 1.288, 15.392], [1.139, 9.95, 5.965], [4.161, 7.848, 12.192], [3.825, 5.67, 9.747], [8.544, 0.18, 9.276], [5.803, 9.532, 7.484], [6.145, 2.661, 8.022], [0.892, 7.412, 6.704], [7.179, 6.339, 8.71], [7.153, 4.089, 10.199], [1.416, 3.678, 9.393], [0.339, 0.429, 11.474], [2.012, 0.276, 8.94], [4.918, 3.121, 5.707], [2.78, 5.489, 10.96], [10.025, 1.533, 5.863], [1.64, 0.668, 10.466], [9.147, 5.957, 15.184], [4.814, 4.393, 9.756], [3.613, 2.255, 6.218], [6.302, 6.718, 11.13], [6.128, 8.544, 14.041], [2.127, 9.64, 22.706], [9.133, 7.969, 23.836], [0.394, 5.532, 22.228], [5.209, 5.031, 17.952], [9.147, 2.638, 21.636], [9.327, 2.546, 17.654], [9.142, 4.543, 22.734], [5.824, 3.061, 17.936], [5.378, 8.061, 20.125], [7.384, 6.724, 23.964], [7.391, 3.581, 21.248], [7.365, 8.874, 20.489], [5.631, 1.577, 23.411], [3.148, 10.338, 17.56], [2.871, 6.897, 18.143], [5.928, 3.151, 15.972], [0.102, 5.686, 15.801], [5.798, 1.912, 19.689], [3.874, 0.241, 23.243], [7.375, 0.241, 23.255], [5.63, 7.977, 23.83], [3.867, 6.461, 20.405], [3.868, 3.612, 21.158], [0.882, 8.678, 15.668], [0.334, 8.933, 20.629], [3.886, 9.163, 24.546], [2.989, 4.75, 16.675], [9.134, 1.573, 23.427], [0.307, 0.156, 19.553], [2.129, 2.207, 13.37], [4.014, 0.568, 19.35], [3.894, 5.536, 22.227], [0.626, 3.322, 17.453], [2.132, 1.577, 23.408], [7.638, 6.134, 20.215], [2.122, 7.07, 22.03], [7.021, 1.431, 15.438], [3.893, 1.101, 21.388], [9.199, 1.72, 19.577], [0.199, 0.799, 17.53], [2.12, 2.642, 21.637], [5.644, 4.549, 22.723], [3.951, 2.242, 17.984], [0.373, 0.239, 23.254], [5.624, 7.069, 22.024], [3.883, 6.722, 23.967], [7.947, 10.438, 14.484], [0.379, 9.159, 24.555], [5.639, 9.939, 19.033], [7.391, 0.257, 19.503], [7.373, 9.162, 24.555], [1.998, 1.389, 19.486], [2.143, 4.547, 22.725], [0.384, 6.718, 23.973], [7.46, 1.021, 21.409], [7.398, 5.533, 22.226], [0.397, 3.603, 21.175], [8.979, 2.392, 15.599], [7.887, 5.9, 16.167], [5.632, 9.642, 22.694], [4.398, 7.491, 14.114], [8.99, 7.202, 18.182], [7.342, 5.985, 18.142], [9.122, 7.827, 20.147], [5.624, 2.676, 21.67], [2.13, 7.972, 23.835], [7.774, 3.913, 18.182], [2.31, 6.721, 14.103], [0.358, 1.094, 21.438], [9.136, 7.066, 22.028], [9.127, 9.636, 22.709], [2.029, 7.568, 20.011], [3.365, 3.737, 14.079], [7.328, 1.347, 17.5], [5.451, 3.922, 14.121], [0.389, 6.328, 20.295], [5.921, 7.352, 18.411], [9.937, 8.705, 17.089], [6.265, 0.329, 12.53], [7.57, 6.888, 13.023], [1.856, 5.005, 15.063], [0.731, 3.458, 14.291], [3.452, 9.24, 14.914], [2.627, 8.609, 16.825], [2.004, 1.887, 17.325], [0.62, 8.112, 13.486], [9.046, 9.696, 18.781], [7.961, 8.782, 12.29], [3.527, 9.083, 20.085], [9.249, 3.0, 13.705], [3.574, 0.842, 13.212], [5.76, 5.908, 13.763], [4.226, 7.006, 16.158], [7.186, 2.723, 13.691]]}, "structure_after_r2SCAN": {"cell_angstrom": [10.5, 10.5, 30.0], "elements": "Si O Si O O O O Si Si Si O Si Si O O O O O Si O O O Si Si O O Si O O Si Si O Si O O O O O Si O O Si O O O O O Si Si O O O O Si Si O O O O O O Si Si O O O O Si O Si O O O Hf Hf O Hf Hf O Hf Hf O O O O O O O O O Hf Hf Hf O O O O O O O Hf Hf Hf Hf O O O O Hf O O O Hf O O Hf O O O O O Hf O O O O O Hf O O O O Hf O Hf Hf Hf Hf O O O O O Hf O O In O O In O In Zr O O Zr Zr In O O O Zr O O O O", "tags": "1111100100001101100111010101011000010011100001010010110000011100101110112221112112112111112221111212111212121111121222121121221211121111121112211111111111111111111111", "positions_angstrom": [[7.291, 5.736, 10.178], [8.927, 5.054, 13.801], [1.736, 4.271, 10.869], [5.37, 0.707, 15.23], [4.415, 7.192, 9.62], [4.228, 0.771, 6.392], [3.615, 0.023, 8.746], [10.312, 6.332, 10.601], [8.544, 1.323, 6.508], [1.654, 8.799, 7.012], [7.317, 7.693, 6.489], [6.32, 3.353, 6.544], [4.13, 5.948, 17.312], [7.289, 0.647, 10.087], [10.498, 6.438, 8.933], [1.423, 8.881, 18.315], [8.684, 6.122, 10.912], [3.289, 8.769, 6.843], [4.272, 9.977, 7.361], [5.43, 9.471, 10.492], [0.84, 10.022, 12.686], [9.387, 7.474, 14.307], [1.027, 1.058, 6.223], [5.874, 3.185, 9.59], [3.034, 5.487, 8.409], [5.33, 1.948, 10.535], [7.544, 6.204, 7.132], [0.372, 7.505, 11.488], [8.376, 9.32, 8.372], [7.205, 9.681, 13.283], [5.967, 0.458, 10.944], [3.107, 3.1, 7.518], [0.102, 6.146, 7.353], [7.594, 2.522, 5.959], [7.888, 10.376, 6.092], [2.41, 3.085, 11.648], [9.104, 5.886, 6.825], [1.35, 9.315, 8.554], [3.92, 0.367, 14.656], [9.719, 0.064, 10.374], [0.309, 4.9, 11.294], [2.081, 4.222, 8.053], [1.308, 1.248, 7.829], [0.946, 4.78, 7.046], [2.177, 1.953, 5.445], [10.516, 1.836, 12.316], [8.712, 1.345, 8.152], [5.114, 7.934, 10.872], [7.343, 9.203, 7.092], [6.665, 4.953, 6.551], [2.678, 1.29, 15.334], [1.139, 9.95, 5.965], [4.223, 7.883, 12.18], [3.838, 5.694, 9.735], [8.544, 0.18, 9.276], [5.803, 9.532, 7.484], [6.145, 2.661, 8.022], [0.892, 7.412, 6.704], [7.179, 6.339, 8.71], [7.165, 4.092, 10.192], [1.42, 3.688, 9.397], [0.369, 0.434, 11.453], [2.012, 0.276, 8.94], [4.918, 3.121, 5.707], [2.795, 5.517, 10.949], [10.025, 1.533, 5.863], [1.667, 0.687, 10.458], [9.301, 6.038, 15.109], [4.831, 4.417, 9.745], [3.613, 2.255, 6.218], [6.336, 6.741, 11.104], [6.262, 8.547, 14.024], [2.4, 9.763, 22.655], [9.406, 8.091, 23.785], [0.666, 5.655, 22.177], [5.428, 5.114, 17.914], [9.418, 2.765, 21.589], [9.56, 2.623, 17.56], [9.415, 4.665, 22.682], [6.066, 3.167, 17.889], [5.64, 8.172, 20.073], [7.656, 6.846, 23.913], [7.662, 3.706, 21.203], [7.624, 8.995, 20.457], [5.904, 1.699, 23.36], [3.384, 10.404, 17.508], [3.081, 6.957, 18.104], [6.136, 3.209, 15.922], [0.24, 5.716, 15.723], [6.05, 2.031, 19.643], [4.147, 0.364, 23.192], [7.648, 0.363, 23.204], [5.903, 8.1, 23.779], [4.139, 6.581, 20.354], [4.14, 3.74, 21.106], [1.1, 8.716, 15.625], [0.585, 9.067, 20.595], [4.158, 9.286, 24.495], [3.199, 4.789, 16.645], [9.406, 1.695, 23.375], [0.556, 0.279, 19.526], [2.212, 2.188, 13.314], [4.265, 0.664, 19.301], [4.166, 5.658, 22.175], [0.858, 3.385, 17.284], [2.405, 1.699, 23.357], [7.916, 6.242, 20.156], [2.395, 7.192, 21.978], [7.194, 1.47, 15.398], [4.144, 1.228, 21.334], [9.461, 1.846, 19.518], [0.427, 0.873, 17.469], [2.394, 2.775, 21.606], [5.916, 4.672, 22.672], [4.213, 2.301, 17.903], [0.645, 0.361, 23.202], [5.896, 7.191, 21.973], [4.156, 6.844, 23.916], [8.066, 10.469, 14.41], [0.652, 9.281, 24.504], [5.892, 10.045, 18.997], [7.634, 0.375, 19.47], [7.645, 9.284, 24.504], [2.246, 1.487, 19.401], [2.415, 4.669, 22.674], [0.656, 6.84, 23.922], [7.722, 1.154, 21.364], [7.671, 5.656, 22.175], [0.671, 3.729, 21.128], [9.143, 2.428, 15.529], [8.041, 6.034, 16.092], [5.905, 9.764, 22.643], [4.546, 7.476, 14.083], [9.235, 7.322, 18.116], [7.598, 6.097, 18.087], [9.383, 7.935, 20.097], [5.898, 2.799, 21.626], [2.402, 8.095, 23.784], [8.031, 4.013, 18.084], [2.462, 6.702, 14.098], [0.633, 1.229, 21.388], [9.409, 7.188, 21.977], [9.4, 9.759, 22.658], [2.289, 7.68, 19.964], [3.479, 3.716, 14.047], [7.552, 1.415, 17.455], [5.563, 3.905, 14.068], [0.65, 6.449, 20.248], [6.179, 7.455, 18.365], [10.175, 8.873, 17.057], [6.31, 0.33, 12.511], [7.692, 6.913, 12.985], [2.001, 4.982, 15.062], [0.857, 3.46, 14.248], [3.635, 9.265, 14.862], [2.847, 8.672, 16.784], [2.261, 1.95, 17.26], [0.807, 8.117, 13.456], [9.294, 9.817, 18.767], [8.014, 8.801, 12.212], [3.775, 9.197, 20.039], [9.375, 3.062, 13.634], [3.671, 0.833, 13.131], [5.871, 5.899, 13.702], [4.426, 7.052, 16.124], [7.327, 2.739, 13.629]]}, "run_times": ["melt and quench of 2 cells with the learned potential PET-MAD, 64 runs (166 atoms): 2,356 to 4,833 s each on 4 vCPUs (AMD EPYC, Intel Xeon).", "r²SCAN relaxation, 128 runs (166 atoms): 92 to 1,070 s each on 16 vCPUs (AMD EPYC, Intel Xeon).", "HSE06 single point, 4 runs (166 atoms): 469 to 972 s each on 16 vCPUs (AMD EPYC, Intel Xeon)."]}